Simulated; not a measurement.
{"material": "amorphous SiO₂/largely crystalline HfO₂ with an oxide layer of Eu", "family": "dipole layers between amorphous silica and largely crystalline hafnia", "design": {"dopant": "Eu", "codopant": null, "share": 50}, "added_cations_1e14_per_cm2": {"Eu": 7.26}, "method": "Learned potentials made this structure. NEP89 quenched the two films, and PET-MAD relaxed them, and then, with every mass set to 25 u, melted the middle of the stack at 5000 K, held it at 3200 K for 4.5 ps, cooled it to 1400 K in 9 ps and then to 100 K, and relaxed it. r²SCAN in VASP at 420 eV (PAW, Γ point, dipole correction) then relaxed it for up to 12 steps, towards 0.12 eV/Å. Atoms tagged 0 stayed where the potentials put them, and those tagged 2 moved as one body. A threshold shift is the vacuum step of a blank, which is the same stack with a layer of HfO₂, less this stack's. The learned potential is poor for open 4f shells, so it melted Y in place of Eu, and only the DFT relaxation tells the two apart. There Eu is trivalent, with its 4f electrons held in the core, so their levels are left out of the gap. Our DFT code has no PAW file of Eu, Gd or Yb with 4f in the core, so VASP calculated these cells. The undoped ones are our DFT code's.", "check_against_measurements": "This method missed its check: for six elements, differences between mean shifts were 0.32 V off, where 0.25 was allowed and predicting no change gives 0.44. That supports a large change's direction, and not its size. The other quantities are unchecked. No measured shift was compared for Eu.", "limits": "There is no silicon channel, gate metal or fixed charge, and the layer was put at the interface by hand. The potentials have no explicit long-range electrostatics. PET-MAD's energies favour large dipoles more than r²SCAN's do, so it probably exaggerates differences between layers. The slab's free faces can set its gap. The melt's height is fixed by an assumed volume for each oxide, which the added thickness mostly repeats.", "note": "This is one small glass. Its step scatters from glass to glass by 0.6 to 1.2 V, depending on the layer, so only the mean of many is a prediction. A state's shares are of its weight inside VASP's PAW spheres, and another division would give other shares.", "zero_of_the_shifts": "The blank only adds HfO₂ to HfO₂, which should shift nothing, yet its vacuum step lies 0.26 ± 0.05 V from that of the stack with no layer, for an unknown cause. So the zero of these shifts is unsure by about that much, and those from the blank were mostly more negative than the measured ones.", "threshold_shift_of_all_cells_V": {"mean": -0.406, "standard_error": 0.071, "cells": 128, "mean_from_the_stack_with_no_layer": -0.141}, "r2SCAN": {"vacuum_step_hafnia_less_silica_eV": -0.707, "slab_gap_eV": 4.071, "highest_filled_state_shares": {"Si": 0.0, "O": 0.9, "Hf": 0.07, "Eu": 0.02}, "lowest_empty_state_shares": {"Si": 0.11, "O": 0.31, "Hf": 0.14, "Eu": 0.45}, "threshold_shift_V": -1.375, "largest_force_left_eV_per_angstrom": 0.145, "dopants": {"Eu": {"effective_coordination_number": 5.49, "oxygen_bond_angstrom": 2.318, "share_of_its_oxygens_on_Si": 0.56, "share_of_its_oxygens_on_Hf": 0.53}}, "Si_O_Si_bridges": 38, "oxygens_on_one_Si": 19, "O_O_bonds": 0}, "structure_from_the_learned_potentials": {"cell_angstrom": [10.5, 10.5, 29.0], "elements": "Si Si Si O O Si O Si O O O O O Si O Si O Si O O O Si O O Si O O O O O Si Si Si O Si Si O Si O O O O Si O Si O O O O O Si Si O O O Si Si O O O Si O O Si O O O O O O O O Hf O O O Hf O O O O O O O O O O O Hf Hf O O O O Hf O Hf Hf Hf Hf Hf O O O O Hf O Hf O Hf Hf O O O O Hf O O Hf O Hf Hf Hf O O Hf Hf O Hf Hf O O O O Hf O O O O O O O O O O O O O O Eu O O Eu O O Eu Eu Eu Eu O O O Eu Eu", "tags": "10000010011110101010001000001111110011000001101000111111111011110110100012221221221222211111122111212121121212221121112221122111221221211122122111111111111111111111", "positions_angstrom": [[5.669, 8.762, 13.858], [4.351, 6.326, 8.869], [2.448, 8.462, 8.02], [2.838, 4.144, 6.18], [7.627, 9.33, 5.322], [5.653, 1.527, 7.769], [5.066, 0.823, 9.061], [7.677, 0.293, 6.016], [6.146, 0.677, 6.45], [9.757, 2.662, 12.354], [10.384, 6.384, 10.266], [3.961, 6.267, 10.42], [5.254, 1.808, 12.159], [7.079, 5.138, 6.122], [9.002, 5.066, 12.099], [1.261, 4.443, 6.43], [1.476, 4.189, 10.732], [0.442, 7.311, 6.37], [2.815, 1.205, 12.901], [1.574, 8.473, 6.636], [0.241, 3.421, 5.628], [9.214, 2.897, 5.945], [5.698, 4.263, 13.077], [8.537, 1.519, 5.286], [8.112, 7.9, 5.952], [5.745, 7.101, 8.71], [7.882, 7.853, 7.573], [10.353, 6.924, 7.821], [3.72, 5.99, 14.54], [8.313, 10.317, 11.908], [10.491, 7.755, 9.245], [9.417, 10.31, 10.755], [8.958, 6.468, 11.254], [9.525, 3.886, 9.884], [7.291, 6.694, 8.562], [4.309, 4.074, 6.858], [3.85, 10.272, 11.002], [8.552, 7.98, 13.968], [3.362, 9.729, 8.368], [4.557, 2.524, 7.17], [8.149, 4.062, 5.56], [8.451, 0.153, 7.434], [8.473, 1.536, 8.303], [9.486, 8.853, 9.868], [3.581, 0.374, 9.501], [7.405, 5.312, 7.714], [1.454, 8.365, 9.305], [3.285, 7.091, 7.934], [7.002, 2.208, 8.372], [9.685, 7.836, 5.518], [4.236, 0.58, 12.336], [8.868, 3.548, 11.352], [7.864, 6.53, 10.079], [4.825, 9.991, 13.339], [7.325, 3.157, 11.307], [6.393, 2.868, 12.649], [2.427, 6.011, 15.548], [9.12, 1.07, 9.714], [0.144, 9.973, 17.841], [4.376, 4.826, 8.293], [2.061, 1.652, 14.38], [7.3, 9.184, 14.112], [1.346, 3.023, 13.918], [0.483, 4.576, 9.585], [0.984, 4.418, 8.049], [0.308, 0.145, 11.488], [2.462, 1.49, 9.628], [9.368, 2.627, 7.543], [2.492, 0.697, 19.622], [7.318, 6.586, 5.388], [1.026, 5.926, 5.792], [5.529, 4.662, 5.932], [3.96, 0.989, 17.137], [3.838, 6.226, 21.892], [6.325, 0.98, 23.651], [3.838, 9.726, 21.894], [6.538, 9.65, 19.612], [6.367, 6.227, 21.694], [1.12, 6.222, 21.715], [5.298, 9.84, 17.912], [6.324, 4.478, 23.648], [3.525, 0.973, 23.712], [7.759, 5.303, 18.726], [8.764, 7.974, 23.714], [1.079, 4.473, 23.671], [6.325, 7.983, 23.644], [9.094, 2.72, 21.9], [2.53, 4.854, 16.667], [9.138, 0.878, 18.289], [5.982, 6.336, 19.318], [7.933, 2.695, 18.105], [10.119, 4.673, 20.079], [3.932, 6.168, 18.563], [6.366, 9.734, 21.69], [2.376, 6.224, 23.295], [5.697, 0.878, 15.919], [9.11, 6.526, 19.646], [9.388, 4.225, 17.846], [10.212, 0.971, 22.194], [1.21, 9.723, 19.588], [7.617, 9.725, 23.279], [10.291, 6.094, 18.024], [1.121, 9.725, 21.714], [5.285, 2.428, 17.962], [10.402, 0.914, 20.033], [2.376, 2.722, 23.294], [5.518, 4.473, 16.524], [10.209, 4.471, 22.197], [5.06, 8.106, 19.979], [7.617, 6.224, 23.281], [2.376, 9.724, 23.295], [9.094, 9.722, 21.898], [5.903, 7.234, 17.478], [5.286, 0.903, 20.115], [6.369, 2.723, 21.692], [1.521, 2.427, 19.49], [8.975, 4.009, 15.911], [7.771, 0.867, 19.807], [7.617, 2.721, 23.281], [3.524, 7.974, 23.711], [4.956, 4.476, 22.175], [6.434, 2.47, 19.607], [6.815, 9.845, 16.345], [1.122, 2.718, 21.712], [3.84, 2.725, 21.896], [3.947, 8.178, 17.78], [3.937, 4.137, 17.955], [2.866, 9.831, 17.008], [4.955, 7.978, 22.173], [4.957, 0.976, 22.174], [0.896, 0.552, 14.699], [1.08, 7.975, 23.672], [8.763, 4.471, 23.712], [3.272, 1.669, 15.391], [10.21, 7.974, 22.197], [0.026, 2.584, 18.076], [10.454, 7.959, 20.114], [2.499, 7.462, 16.347], [1.081, 0.975, 23.672], [8.767, 0.97, 23.713], [2.455, 8.224, 19.148], [9.094, 6.223, 21.902], [3.523, 4.475, 23.71], [7.545, 7.754, 19.798], [8.034, 6.698, 14.758], [5.321, 8.529, 15.432], [7.346, 2.29, 13.835], [2.519, 4.175, 19.609], [9.736, 8.896, 14.552], [0.992, 9.203, 15.996], [5.624, 7.37, 13.094], [2.765, 2.454, 17.836], [1.715, 6.147, 19.456], [8.899, 7.582, 12.389], [8.368, 0.75, 16.05], [9.123, 0.632, 13.735], [6.894, 2.721, 16.065], [1.35, 2.023, 11.376], [5.918, 6.248, 15.454], [1.038, 5.985, 14.702], [7.887, 9.681, 18.012], [5.376, 4.362, 19.86], [10.202, 4.45, 14.18], [4.323, 5.769, 12.426]]}, "structure_after_r2SCAN": {"cell_angstrom": [10.5, 10.5, 29.0], "elements": "Si Si Si O O Si O Si O O O O O Si O Si O Si O O O Si O O Si O O O O O Si Si Si O Si Si O Si O O O O Si O Si O O O O O Si Si O O O Si Si O O O Si O O Si O O O O O O O O Hf O O O Hf O O O O O O O O O O O Hf Hf O O O O Hf O Hf Hf Hf Hf Hf O O O O Hf O Hf O Hf Hf O O O O Hf O O Hf O Hf Hf Hf O O Hf Hf O Hf Hf O O O O Hf O O O O O O O O O O O O O O Eu O O Eu O O Eu Eu Eu Eu O O O Eu Eu", "tags": "10000010011110101010001000001111110011000001101000111111111011110110100012221221221222211111122111212121121212221121112221122111221221211122122111111111111111111111", "positions_angstrom": [[5.769, 8.252, 13.775], [4.351, 6.326, 8.869], [2.448, 8.462, 8.02], [2.838, 4.144, 6.18], [7.627, 9.33, 5.322], [5.653, 1.527, 7.769], [5.145, 0.762, 9.054], [7.677, 0.293, 6.016], [6.146, 0.677, 6.45], [9.809, 2.57, 12.328], [10.418, 6.245, 10.203], [3.95, 6.235, 10.409], [5.375, 1.414, 12.199], [7.079, 5.138, 6.122], [8.921, 4.888, 11.996], [1.261, 4.443, 6.43], [1.541, 4.125, 10.743], [0.442, 7.311, 6.37], [2.934, 0.768, 12.874], [1.574, 8.473, 6.636], [0.241, 3.421, 5.628], [9.214, 2.897, 5.945], [5.826, 3.881, 13.103], [8.537, 1.519, 5.286], [8.112, 7.9, 5.952], [5.745, 7.101, 8.71], [7.882, 7.853, 7.573], [10.353, 6.924, 7.821], [3.83, 5.436, 14.498], [8.249, 10.155, 11.864], [10.519, 7.694, 9.254], [9.366, 10.22, 10.732], [8.986, 6.281, 11.182], [9.597, 3.749, 9.86], [7.291, 6.694, 8.562], [4.309, 4.074, 6.858], [4.02, 9.97, 10.926], [8.713, 7.559, 13.89], [3.362, 9.729, 8.368], [4.557, 2.524, 7.17], [8.149, 4.062, 5.56], [8.451, 0.153, 7.434], [8.473, 1.536, 8.303], [9.497, 8.786, 9.831], [3.696, 0.271, 9.547], [7.405, 5.312, 7.714], [1.475, 8.315, 9.32], [3.285, 7.091, 7.934], [7.002, 2.208, 8.372], [9.685, 7.836, 5.518], [4.366, 0.17, 12.332], [8.886, 3.364, 11.289], [7.889, 6.47, 10.04], [4.931, 9.494, 13.26], [7.375, 2.856, 11.248], [6.516, 2.492, 12.624], [2.573, 5.448, 15.546], [9.126, 1.014, 9.704], [0.316, 9.365, 17.736], [4.376, 4.826, 8.293], [2.203, 1.189, 14.367], [7.405, 8.644, 14.06], [1.418, 2.534, 13.876], [0.528, 4.509, 9.603], [0.984, 4.418, 8.049], [0.236, 0.027, 11.539], [2.62, 1.405, 9.772], [9.368, 2.627, 7.543], [2.642, 0.076, 19.519], [7.318, 6.586, 5.388], [1.026, 5.926, 5.792], [5.529, 4.662, 5.932], [4.138, 0.398, 17.026], [4.002, 5.579, 21.749], [6.489, 0.333, 23.508], [4.002, 9.079, 21.751], [6.738, 9.007, 19.488], [6.531, 5.58, 21.552], [1.284, 5.575, 21.573], [5.51, 9.259, 17.81], [6.488, 3.83, 23.506], [3.689, 0.325, 23.569], [7.906, 4.69, 18.642], [8.929, 7.327, 23.572], [1.243, 3.826, 23.529], [6.489, 7.336, 23.502], [9.258, 2.072, 21.757], [2.622, 4.263, 16.641], [9.302, 0.248, 18.166], [6.155, 5.695, 19.192], [8.117, 2.098, 18.085], [10.262, 4.017, 19.929], [4.139, 5.551, 18.472], [6.531, 9.086, 21.548], [2.54, 5.576, 23.152], [5.846, 0.265, 15.789], [9.261, 5.915, 19.524], [9.551, 3.579, 17.823], [10.376, 0.324, 22.052], [1.368, 9.106, 19.484], [7.782, 9.077, 23.136], [10.395, 5.478, 17.89], [1.285, 9.077, 21.571], [5.46, 1.822, 17.848], [10.558, 0.285, 19.913], [2.54, 2.075, 23.152], [5.588, 3.918, 16.455], [10.373, 3.824, 22.054], [5.24, 7.485, 19.836], [7.781, 5.577, 23.139], [2.54, 9.076, 23.153], [9.258, 9.075, 21.755], [6.092, 6.644, 17.364], [5.452, 0.262, 19.988], [6.533, 2.075, 21.549], [1.685, 1.795, 19.375], [9.052, 3.494, 15.89], [7.926, 0.216, 19.67], [7.781, 2.073, 23.138], [3.689, 7.326, 23.568], [5.12, 3.829, 22.033], [6.588, 1.82, 19.507], [6.969, 9.258, 16.257], [1.286, 2.07, 21.57], [4.004, 2.078, 21.753], [4.166, 7.6, 17.741], [4.089, 3.519, 17.886], [3.098, 9.241, 16.896], [5.119, 7.33, 22.03], [5.121, 0.329, 22.032], [1.09, 0.046, 14.685], [1.245, 7.328, 23.529], [8.927, 3.823, 23.57], [3.457, 1.226, 15.332], [10.374, 7.327, 22.054], [0.199, 1.941, 17.947], [10.615, 7.334, 19.975], [2.729, 6.847, 16.394], [1.245, 0.328, 23.529], [8.931, 0.323, 23.571], [2.656, 7.663, 19.073], [9.259, 5.576, 21.76], [3.688, 3.828, 23.567], [7.71, 7.128, 19.687], [8.349, 6.146, 14.551], [5.446, 7.973, 15.344], [7.509, 1.932, 13.776], [2.681, 3.532, 19.515], [9.849, 8.493, 14.505], [1.194, 8.572, 15.894], [5.721, 6.871, 12.985], [2.941, 1.83, 17.756], [1.878, 5.544, 19.261], [9.067, 7.405, 12.289], [8.507, 0.216, 16.021], [9.303, 0.27, 13.734], [7.009, 2.177, 16.032], [1.409, 1.909, 11.503], [6.097, 5.65, 15.3], [1.176, 5.595, 14.718], [8.084, 9.026, 17.883], [5.54, 3.719, 19.739], [10.16, 4.172, 14.168], [4.309, 5.304, 12.32]]}, "run_times": ["melt and quench of 2 cells with the learned potential PET-MAD, 64 runs (164 atoms): 2,331 to 5,099 s each on 4 vCPUs (AMD EPYC, Intel Xeon).", "r²SCAN relaxation in VASP, 128 runs (164 atoms): 930 to 4,250 s each on 16 vCPUs (AMD EPYC, Intel Xeon).", "HSE06 single point in VASP, 4 runs (164 atoms): 1,273 to 1,551 s each on 16 vCPUs (AMD EPYC)."]}